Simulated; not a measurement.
{"formula": "SrZnOTe", "space_group": "P6_3mc", "property": "Pockels effect", "method": {"name": "r²SCAN perturbation theory for χ⁽²⁾, the Raman tensors, the Born charges and the vibrations at Γ, in a clamped cell at 0 K and at low optical frequency", "program": "The DFT code, with our own scripts for combining those by Veithen, Gonze and Ghosez's formula", "known_error": "In our tests on ten bulk crystals with gaps over 1.5 eV in r²SCAN, a main entry was typically 16% from the measured one and 0.6 to 1.3 times it, but three or four times off against films of AlN and GaN, and other entries were rougher."}, "notes": ["r is in Voigt's notation, with x along a and z along c. Symmetry gives the entries that aren't listed, and all change sign in the inverted crystal.", "Each largest value is over all polarisations of the light and directions of the field. The field's sense, which isn't given, is the one that makes r positive, and its parts' signs follow that.", "A field E changes the refractive index n by −n³rE/2.", "r²SCAN can make the gap of an oxide of Zn far too narrow and the electrons' response too large, as in our tests it made ZnO's d₃₃ three times what Zu et al. (arXiv:2304.14532) measured.", "The values leave out spin–orbit coupling.", "The remaining notes are on the crystal's structure and ground state.", "The gap of an oxide of Zn, Cd, In or tetravalent Sn in r²SCAN is often half the real one.", "With spin–orbit coupling a gap in r²SCAN is usually too narrow, so it needn't be nearer the real one than the gap without."], "structure": {"cell": {"a": 4.185, "c": 12.374}, "sites": [["Sr", "2b", "1/3", "2/3", 0], ["Zn", "2a", 0, 0, 0.1993], ["O", "2a", 0, 0, 0.0463], ["Te", "2b", "1/3", "2/3", 0.2878]], "relaxed_in": "r²SCAN", "starting_structure": "a calculated one, made by putting other elements into a structure from the Materials Project or the Crystallography Open Database and relaxing it with the learned potential PET-OMat"}, "values": {"largest_r_pm_per_V": 2.84, "largest_n3r_pm_per_V": 27.3, "largest_n3r_over_the_permittivity_along_the_field_pm_per_V": 2.79, "of_the_largest_r": {"light_polarised": "along c", "field": "along c", "electrons_part_pm_per_V": 1.38, "ions_part_pm_per_V": 1.47, "clamped_permittivity_along_the_field": 9.78, "vibrations_that_give_most": [{"frequency_cm-1": 117, "part_pm_per_V": 2.17, "kinetic_energy": "60% on Sr and 40% on Te"}, {"frequency_cm-1": 182, "part_pm_per_V": -0.38, "kinetic_energy": "64% on Zn, 17% on Te and 10% on Sr"}, {"frequency_cm-1": 522, "part_pm_per_V": -0.32, "kinetic_energy": "86% on O and 14% on Zn"}]}, "r_pm_per_V": {"r33": 2.84, "r51": 1.14, "r13": 0.65}, "electrons_parts_pm_per_V": {"r33": 1.38, "r51": 0.32, "r13": 0.25}, "ions_parts_pm_per_V": {"r33": 1.47, "r51": 0.81, "r13": 0.41}, "refractive_indices_for_light_polarised": {"across c": 2.433, "along c": 2.126}}, "ground_state": {"method": "r²SCAN", "program": "dft", "energy_above_hull_meV_per_atom": 12, "magnetic_order": "none"}, "notes_on_the_results": {"notes": ["The electrons' response keeps r²SCAN's own gap, which is about 2.5 eV on its k-mesh, though a mesh can miss the band edges. The cell is clamped, as above its acoustic resonances, so the part that a piezoelectric strain adds is left out.", "The product n³r is largest for about the same light and field as r.", "The ratio of n³r to the clamped permittivity along the field is largest for about the same light and field as r."]}, "run_times": {"this_property": ["r²SCAN DFPT Raman tensors and χ⁽²⁾ with their ground state (8 atoms, 72 k-points, 400-point k-mesh for the density and further k-points of its own for the field's response): 1.7 min on 16 vCPUs (AMD EPYC).", "r²SCAN DFPT Γ-point phonons, permittivity and Born charges with their ground state (8 atoms, 147 k-points, 243-point k-mesh for the density and further k-points of its own for the field's response): 52 s on 16 vCPUs (AMD EPYC).", "Together these used 41 vCPU-minutes."]}}